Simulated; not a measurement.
{"formula": "Rh5Si2B", "space_group": "Pbam", "property": "optical response and colour of a metal", "method": {"name": "r²SCAN", "program": "dft", "known_error": "In our tests on 21 metals, its reflectance near 633 nm missed the measured one by 4 percentage points in the median, but by 19 to 28 in copper, TiN and AuAl₂, and in an earlier test by 38 in VN."}, "notes": ["The spectrum is that of independent particles, without local fields or spin–orbit coupling. The free electrons' damping isn't calculated, but taken as 0.1 eV. The transitions between bands are smeared by 0.1 eV, and their lifetimes, which would smooth peaks and dips, are left out.", "A reflectance is a flat surface's at normal incidence, and the colour is that of its mirror reflection in daylight. They and ε are means over polarisations. The film is free-standing and has that mean ε, and the sunlight is AM1.5G. The sphere is far smaller than the wavelength, and a value for a range is a mean over photon energy.", "The lowest plasmon is taken as the first energy at which ε₁ rises through zero with an ε₂ under 2, or under 5 if that zero is sharp. The strongest peak of energy loss can lie far higher. Over 8 eV ε₁ often grazes zero, so the plasmon can be many eV wide, and another zero could have counted. Its energy hasn't been tested against measurement."], "values": {"unscreened_plasma_energy_of_free_electrons_eV": 2.52, "least_unscreened_plasma_energy_over_polarisations_eV": 1.98, "polarisation_of_plasmon_and_onset": "along c", "lowest_plasmon_eV": 22.99, "interband_onset_eV": null, "reflectance_percent": {"450 nm": 49, "550 nm": 53, "633 nm": 59, "650 nm": 60}, "permittivity_at_633_nm": {"ε1": -4.7, "ε2": 20}, "interband_ε2": {"0.5 eV": 90, "0.75 eV": 60, "1 eV": 42, "1.25 eV": 41, "1.5 eV": 33, "2 eV": 19, "3 eV": 12, "5 eV": 7.4}, "plasmonic_quality_−ε1/ε2_at_633_nm": 0.23, "colour_CIELAB": {"L*": 78, "a*": 2, "b*": 5, "C*": 6}, "sunlight_absorbed_by_an_opaque_piece_percent": 41, "daylight_through_a_10_nm_film_percent": 26, "width_of_hyperbolic_range_eV": 0.0, "absorption_of_a_small_sphere_in_water_um2_per_um3": {"400 to 700 nm": 17, "700 to 1350 nm": 4.2}, "mean_interband_ε2_from_800_to_2500_nm": 50}, "structure": {"cell": {"a": 5.902, "b": 9.232, "c": 3.677}, "sites": [["Rh", "2a", 0, 0, 0], ["Rh", "4g", 0.1437, 0.2999, 0], ["Rh", "4h", 0.1766, 0.5881, 0.5], ["Si", "4h", 0.0683, 0.833, 0.5], ["B", "2c", 0, 0.5, 0]], "relaxed_in": "r²SCAN", "starting_structure": "a calculated one from the Alexandria database"}, "ground_state": {"method": "r²SCAN", "program": "dft", "energy_above_hull_meV_per_atom": 48, "magnetic_order": "none"}, "notes_on_the_results": {"notes": ["The free electrons' plasma energy is 2.52 eV (2.0 along a, 2.6 along b and 2.9 along c). The plasmon is given for light polarised along c, where the crystal conducts best. That polarisation's ε₁ first rises through zero at 0.68 eV, but with an ε₂ of 47 that is too damped to count as a plasmon. The lowest zero that is sharp, or has little loss, is the plasmon at 22.99 eV.", "Up to 8 eV, the mean ε₂ of the transitions between bands has a local peak of 9.4 at 6.6 eV. For light polarised along c, the ε₂ of the transitions between bands is already over 1 at 0.3 eV, the lowest energy that is looked at, so no onset is given. A clear window, in which it stays under 1 just above the plasmon, is looked for only where the plasmon lies under 5 eV.", "At 633 nm, depending on the polarisation, it reflects 57% along a, 62% along b and 57% along c, a contrast of 5 points.", "The absorption of a small sphere of it in water has no strong, clear peak between 0.5 and 5 eV, but rises to 45 μm² per μm³ by 5 eV. The sphere's plasmon needs ε₁ near −3.5 and a small ε₂.", "From 2.23 eV to 3.11 eV, ε₁ is negative for one polarisation and positive for another, and that is the widest of several such stretches. But to count as hyperbolic it has to be larger in size than ε₂ in both, and no such range is 0.05 eV wide. Within that stretch it comes nearest at 2.40 eV, where ε is −3.1 + 16i along a, −3.7 + 15i along b and 2.1 + 16i along c."]}, "run_times": {"this_property": ["r²SCAN single point with independent-particle optics (16 atoms, 288 k-points, 72-point k-mesh for the optics, 212 bands, k·p interpolation between the k-points): 4.9 min on 4 vCPUs (Intel Xeon)."]}}